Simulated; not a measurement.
{"series": "The resistivity of S in place of an atom in conductors for wiring (those whose own defects typically add over 60 µΩ·cm per at.%)", "what_changes": "the conductor, and the site in a compound", "about": "These values are gathered from the members' own records, and the series may have further members that aren't given here. A pair of members is compared in the methods that have both. The methods disagree on it if two put it in opposite orders, each by more than any stated margin, and it's otherwise too close to tell if one is within that margin. Signs are counted likewise. A percentage is null where the mean size is within the margin. Agreement between methods doesn't show that they're right.", "quantities": [{"quantity": "the added resistivity in the dilute limit, in µΩ·cm per at.%, as a mean over directions", "methods_and_checks": ["The cold residual resistivity of a lone relaxed defect, by plane-wave PAW DFT, with no spin–orbit coupling. This method passed its lab check on elemental metals. The main method differed from the measured residual resistivities of 67 solutes and vacancies, in 12 elemental metals, by 30% on average, where our limit for passing is 35%. The 6 vacancies were off by a factor of 1.6 on average (5 too high), and the 12 solutes in cobalt by a factor of 1.6 on average (11 too low). The worst was a magnetic solute, too low by a factor of 4.9 in r²SCAN, but within a quarter in three other functionals. The main method differed from 6 less certain values, among them Ru's only two, by a factor of 2.3 on average. We found no measurement for Rh, Ir or a compound."], "members": [{"member": "CoSi: S bound to a vacancy on the Co site", "note": "Its final runs have a smearing of 0.03 eV, in place of our usual 0.1, unless this note says otherwise. Defects add very much in this crystal, as they do in semimetals. The value is only the slope at vanishing concentration, with the pure, cold crystal's Fermi level. A whole at.% would shift and blur the bands, and may add far less, as it may at room temperature. The small cell's value is 53% higher, so the large one's may not have converged. Its r²SCAN energy of formation is about 0.3 eV lower than in the small cell, and so may not have converged. In r²SCAN, PBEsol, RPBE and LAK the program warns that the defect's disturbance fills the supercell.", "r²SCAN": 1390.0, "PBEsol": 1270.0, "RPBE": 1230.0, "LAK": 1540.0}, {"member": "CoSi: S on the Si site", "note": "Its final runs have a smearing of 0.03 eV, in place of our usual 0.1, unless this note says otherwise. Defects add very much in this crystal, as they do in semimetals. The value is only the slope at vanishing concentration, with the pure, cold crystal's Fermi level. A whole at.% would shift and blur the bands, and may add far less, as it may at room temperature. The small cell's value is 59% higher, so the large one's may not have converged. In r²SCAN, PBEsol, RPBE and LAK the program warns that the defect's disturbance fills the supercell.", "r²SCAN": 249.0, "PBEsol": 221.0, "RPBE": 218.0, "LAK": 282.0}, {"member": "MoSi2: S bound to a vacancy on the Mo site", "note": "Defects add very much in this crystal, as they do in semimetals. The value is only the slope at vanishing concentration, with the pure, cold crystal's Fermi level. A whole at.% would shift and blur the bands, and may add far less, as it may at room temperature.", "r²SCAN": 171.0, "PBEsol": 169.0, "RPBE": 169.0, "LAK": 177.0}, {"member": "MoSi2: S on the Si site", "note": "Defects add very much in this crystal, as they do in semimetals. The value is only the slope at vanishing concentration, with the pure, cold crystal's Fermi level. A whole at.% would shift and blur the bands, and may add far less, as it may at room temperature. The small cell's value is 67% higher, so the large one's may not have converged. In r²SCAN, PBEsol, RPBE and LAK the program warns that the defect's disturbance fills the supercell.", "r²SCAN": 58.3, "PBEsol": 41.6, "RPBE": 47.1, "LAK": 84.6}], "agreement": {"margin": 0.1, "all methods": {"on_each_member's_sign": {"agree": 4, "disagree": 0}, "on_each_pair's_order": {"agree": 6, "disagree": 0}}, "PBEsol against r²SCAN": {"on_each_member's_sign": {"agree": 4, "disagree": 0}, "on_each_pair's_order": {"agree": 6, "disagree": 0}, "mean_difference": -41.7, "mean_absolute_difference_as_percent_of_the_mean_size": 8.9, "mean_absolute_difference_in_changes_between_members_as_percent_of_their_mean_size": 9.0}, "RPBE against r²SCAN": {"on_each_member's_sign": {"agree": 4, "disagree": 0}, "on_each_pair's_order": {"agree": 6, "disagree": 0}, "mean_difference": -51.0, "mean_absolute_difference_as_percent_of_the_mean_size": 10.9, "mean_absolute_difference_in_changes_between_members_as_percent_of_their_mean_size": 12.1}, "LAK against r²SCAN": {"on_each_member's_sign": {"agree": 4, "disagree": 0}, "on_each_pair's_order": {"agree": 6, "disagree": 0}, "mean_difference": 53.8, "mean_absolute_difference_as_percent_of_the_mean_size": 11.5, "mean_absolute_difference_in_changes_between_members_as_percent_of_their_mean_size": 10.8}}}]}